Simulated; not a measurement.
{"formula": "Ag2Ga5Al5", "space_group": "C2/m", "property": "plasma frequency and Fermi velocity", "method": {"name": "r²SCAN", "program": "The DFT code and BoltzTraP2 26.3.1", "known_error": "In our tests on 28 metals, its plasma frequencies missed the measured ones by 13% in the median and were mostly too high, most of all in the magnets Fe and FeSn, at 1.7 and 2.6 times the measured."}, "notes": ["BoltzTraP2 interpolated the bands from 16661 irreducible k-points. The sums over the Fermi surface are at 300 K, without spin–orbit coupling. The plasma frequency is Drude's, unscreened. All electrons are taken to have one mean free path λ, which isn't calculated. Correlations that make electrons heavier are left out."], "values": {"plasma_frequency_eV": 6.98, "rms_fermi_velocity_1e5_m_per_s": 10.0, "resistivity_times_mean_free_path_1e-16_ohm_m2": 10.9, "lowest_plasma_frequency_eV": 6.2, "highest_plasma_frequency_eV": 7.72, "resistivity_times_mean_free_path_along_best_axis_1e-16_ohm_m2": 9.05, "resistivity_times_mean_free_path_along_worst_axis_1e-16_ohm_m2": 13.3}, "structure": {"cell": {"a": 12.992, "b": 2.94, "c": 11.032, "beta": 98.05}, "sites": [["Ag", "4i", 0.473, 0, 0.2596], ["Ga", "2a", 0, 0, 0], ["Ga", "4i", 0.1489, 0, 0.3785], ["Ga", "4i", 0.3065, 0, 0.0993], ["Al", "2d", 0, 0.5, 0.5], ["Al", "4i", 0.1714, 0, 0.6335], ["Al", "4i", 0.3541, 0, 0.8476]], "relaxed_in": "r²SCAN", "starting_structure": "a calculated one from the Alexandria database"}, "ground_state": {"method": "r²SCAN", "program": "dft", "energy_above_hull_meV_per_atom": 132, "magnetic_order": "none"}, "notes_on_the_results": {"notes": ["The plasma frequency is 7.72 eV along b, 6.94 at 22° from [10−1] and 6.20 at 13° from [101], with a root mean square of 6.98. On their own k-mesh, these sums have 0.32 states per eV and atom at the Fermi level.", "The resistivity times λ is 9.05 × 10⁻¹⁶ Ω m² along b, 11.1 at 10° from [10−1] and 13.3 along [101], with a harmonic mean of 10.9."]}, "run_times": {"this_property": ["r²SCAN single point with band energies, 25 runs (12 atoms, 225 k-points): from 13 s (bands at 295 k-points) to 71 s (bands at 1,514 k-points) on 16 vCPUs, summing to 16 min.", "BoltzTraP2, band interpolation and Boltzmann transport, 4 runs (12 atoms, 8 bands): from 12 s (774 irreducible k-points) to 29 s (2,093 irreducible k-points) on 4 vCPUs (AMD EPYC), summing to 68 s.", "BoltzTraP2, band interpolation and Boltzmann transport, 2 runs (12 atoms, 8 bands): 1.8 min (6,001 irreducible k-points) and 17 min (16,661 irreducible k-points) on 32 vCPUs.", "Together these used 14 vCPU-hours."]}}